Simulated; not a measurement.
{"formula": "Ba2La2NiW2O12", "space_group": "R-3m", "property": "magnetic ordering temperature, exchange couplings and magnons", "method": {"name": "r²SCAN+U (U = 2.4 eV on Ni and 3 eV on W) fit to collinear orders' energies, with a classical Monte Carlo", "program": "The DFT code and UppASD 6.0.2", "known_error": "On oxides and fluorides with a U it was mostly too low, and came within a quarter of the measured ordering temperature for 7 of 9 in our first test but only 1 of 11 in a second, where it gave 0.1 to 2 times the measured one, and it was far too high for a ferromagnetic iodide."}, "notes": ["These values belong to the calculated collinear order, which may well not be the real one, and another order would have others.", "The couplings are from the energies of collinear orders, with the relaxed crystal held. 6 runs were made, in cells of up to 38 atoms. The k-meshes have 16 points.", "The Curie–Weiss temperature is much rougher than an ordering temperature, and can have the wrong sign where couplings compete.", "A coupling's neighbours are the number of such pairs that an atom of its first site has, on average.", "With the same couplings, quantum spins S would have mean-field and Curie–Weiss temperatures (S + 1)/S times as large as these classical ones.", "With a U the couplings and magnons may still be too strong. Classical spins order too low, which can hide that in the temperature.", "The values leave out spin–orbit coupling.", "The remaining notes are on the crystal's structure and ground state.", "In our tests on oxides of divalent Mn or Ni, the gap in r²SCAN with a U was mostly too narrow, by up to 1.8 eV.", "r²SCAN+U can choose the wrong magnetic order, or give one to a crystal that really has none."], "caution": "Some of these results are doubtful; see the notes after them.", "structure": {"cell": {"a": 5.651, "c": 27.442}, "sites": [["Ba", "6c", 0, 0, 0.1329], ["La", "6c", 0, 0, 0.2939], ["Ni", "3a", 0, 0, 0], ["W", "6c", 0, 0, 0.4188], ["O", "18h", 0.1554, 0.8446, 0.6282], ["O", "18h", 0.1677, 0.8323, 0.2157]], "relaxed_in": "r²SCAN+U (U = 2.4 eV on Ni and 3 eV on W)", "starting_structure": "a calculated one from the Materials Project"}, "values": {"curie_temperature_K": 0.51, "mean_field_temperature_K": 1.1, "curie_weiss_temperature_K": 1.1, "model_keeps_the_order": true, "magnon_bandwidth_meV": 0.42, "mean_spins_with_what_they_induce_μB": {"Ni": 2.0}, "chief_couplings": [{"pair": "Ni–Ni", "distance_Å": 5.65, "neighbours": 6, "J_meV": 0.05}]}, "ground_state": {"method": "r²SCAN+U", "program": "dft", "energy_above_hull_meV_per_atom": 20, "magnetic_order": "ferromagnetic", "kind_of_order_is_decided_in_this_method": false}, "notes_on_the_results": {"notes": ["They are fitted to E = −Σ J e·e over pairs of unit vectors, so a positive J favours parallel spins. There are 2 couplings, out to 9.7 Å, which take in those of longer bonds. Of the couplings, 1 is too small to tell from none, and taken as none. The fit misses the energies by 0.00 meV per spin, where those energies span 0.19 meV per spin.", "All of one atom's couplings add up to: Ni +0.28 meV.", "In the model this order is stable against every small turn, so no spiral, canting or other order lies lower.", "In one direction its order has next to no stiffness, since its layers or chains are hardly coupled or since couplings cancel, and a lone layer or chain of such spins never quite orders. So the Monte Carlo's figure is only an estimate: the temperature at which the order spreads across the finite sample that was simulated, or across one of its layers. Whether and where the real crystal orders would depend on its anisotropy and on quantum fluctuations, which are left out.", "The magnons are from linear spin-wave theory without anisotropy, and some spins twist almost freely, at least in one direction, so no stiffness is given for the long waves.", "The remaining notes are on the crystal's structure and ground state.", "The magnetic order is undecided, since the lowest states are too close to rank with confidence."]}, "run_times": {"this_property": ["r²SCAN+U single point, 4 runs (38 atoms, 16 k-points, spin-polarised): 13 to 19 s each on 16 vCPUs (AMD EPYC), summing to 65 s.", "r²SCAN+U single point, 2 runs (38 atoms, 16 k-points, spin-polarised): 33 to 40 s each on 4 vCPUs.", "UppASD, classical Heisenberg Monte Carlo temperature scan with the model's ground state and spin waves (1 spin and 3 couplings per cell, supercells of some thousands of spins): 19 s on 16 vCPUs (Intel Xeon).", "Together these used 27 vCPU-minutes."]}}